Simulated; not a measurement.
{"formula": "NdNiC2", "space_group": "Amm2", "property": "surface energy and work function", "of": {"face": "(0 1 1)", "terminations": ["Nd, with C at 0.55 Å beneath it as cut", "Ni, with C at 0.58 Å beneath it as cut"]}, "method": {"name": "r²SCAN on a slab", "program": "our DFT code", "known_error": "In our r²SCAN tests, work functions were 0.2 eV too low on average and up to 0.7 (37 faces of 16 crystals), and five elements' mean surface energies within 21% of measurement; compounds' are untested."}, "notes": ["The slab has no spin, so any moment that Ni would take up at the face is left out.", "The surface stress is rough: in our test on one face of a metal, it went from 0.8 to 1.9 N/m with the mesh and the thickness.", "The cut breaks 27.4 Nd–Ni (3.04 to 3.05 Å), 13.7 Nd–C (2.77 Å) and 6.8 Ni–C (1.96 Å) bonds per nm², for the two new faces together.", "The slab's two sides differ, so its energy and stress are their means, and any pair of numbers is in the order of the terminations.", "The slab is bare and stoichiometric. A learned potential (PET-OMat) chose its cut and starting positions, from which r²SCAN relaxed it, with its middle held. A reconstruction may have been missed, and no other thickness was tried.", "The remaining notes are on the crystal's structure and ground state.", "Nd is calculated as trivalent, with its 4f electrons held in the core, so their moment and levels are left out. Its PAW file is pslibrary's, regenerated with an added f projector that was set by agreement with VASP."], "caution": "Some of these results are doubtful; see the notes after them.", "structure": {"cell": {"a": 3.856, "b": 4.51, "c": 6.084}, "sites": [["Nd", "2a", 0, 0, 0], ["Ni", "2b", 0.5, 0, 0.3886], ["C", "4e", 0.5, 0.1506, 0.6981]], "relaxed_in": "r²SCAN", "starting_structure": "a calculated one from the Materials Project", "slab": {"atoms": 16, "thickness_A": 14.5, "surface_cell": {"a": 3.79, "b": 3.86, "gamma": 90.0}}}, "values": {"mean_surface_energy_J_per_m2": 1.77, "work_function_eV": [2.77, 3.91], "mean_tensile_surface_stress_averaged_over_directions_N_per_m": 1.1, "outer_atoms_move_out_from_slab_middle_A": [{"Nd": -0.13}, {"Ni": -0.2}]}, "ground_state": {"method": "r²SCAN", "program": "our DFT code", "energy_above_hull_meV_per_atom": 0, "magnetic_order_without_4f_moments": "none"}, "notes_on_the_results": {"notes": ["Those differ slightly, which adds to the error of any difference between the runs, and can by itself fail a check.", "Another cut of this face gives 1.85 J/m², as the mean of its two sides."]}, "run_times": {"this_property": ["The learned potential PET-OMat, first guess at the structure, which DFT may not use (4 atoms): 7 s on 4 vCPUs (AMD EPYC).", "The learned potential PET-OMat, screening and relaxations of candidate slabs, 3 runs (at most 112 atoms): from 25 s (1 face) to 2.2 min (12 faces) on 16 vCPUs, summing to 3.4 min.", "Our DFT code, r²SCAN relaxation in a fixed cell, 5 runs (cell with vacuum): from 32 s (16 atoms, 100 k-points, 5 steps) to 1.7 min (32 atoms, 48 k-points, 5 steps) on 16 vCPUs, summing to 5.2 min.", "Our DFT code, r²SCAN single point, 6 runs: from 20 s (8 atoms, 1,836 k-points) to 3.2 min (24 atoms, 150 k-points, cell with vacuum) on 16 vCPUs (Intel Xeon), summing to 8.6 min.", "Our DFT code, r²SCAN single point, 3 runs (4 atoms): from 47 s (3,825 k-points) to 1.8 min (3,750 k-points) on 4 vCPUs, summing to 4.0 min.", "Our DFT code, r²SCAN single point (32 atoms, 108 k-points, cell with vacuum): 3.9 min on 16 vCPUs (Intel Xeon).", "Together these used 5.9 vCPU-hours.", "These runs were for 5 cuts of its faces together."]}}